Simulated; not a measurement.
{"formula": "UIrSi", "space_group": "Pnma", "property": "Mössbauer parameters", "of": {"nucleus": "193Ir"}, "method": {"name": "r²SCAN", "program": "dft", "known_error": "These runs use the DFT code's usual PAW data, as the ground state did."}, "notes": ["The hyperfine field rests on the calculated magnetic order, leaves out its orbital and dipolar parts, which can be as large, and isn't given as a value. It has hardly been tested at this nucleus, and may be several times off.", "Spin–orbit coupling is left out, which can move the gradients at and beside U and Ir. In our tests it moved some heavy elements' by next to nothing, and Bi's in Bi₂Se₃ by over half.", "The gradients are those of the magnetic state, whose order, uneven filling of the orbitals or slight distortion can give a site a gradient or an asymmetry that the structure's symmetry forbids.", "The remaining notes are on the crystal's structure and ground state.", "A partly filled 5f shell has several states in r²SCAN, and a calculation can end in one that is up to 0.1 eV per atom above the lowest, with another gap and another ranking of the magnetic orders. In our tests, r²SCAN's volumes for metals with moments on uranium ran from 4% too small to 7% too large.", "DFT can miss strong correlation in the 5f bands of uranium, so the real states at the Fermi level may be quite different.", "r²SCAN can give a metal moments that are too large, or that the real one lacks, and can choose the wrong order."], "caution": "The crystal's structure or ground state is in some doubt; see the notes after the results.", "values": {"sites": {"Ir": {"isomer_shift_mm_per_s": 1.26, "quadrupole_splitting_mm_per_s": 3.51, "Vzz_1e21_V_per_m2": 22.4, "asymmetry": 0.32, "Vzz_axis": "at 87° to its shortest bond (to Si)", "contact_hyperfine_field_T": null}}}, "structure": {"cell": {"a": 6.976, "b": 4.261, "c": 7.402}, "sites": [["U", "4c", 0.0114, 0.25, 0.2056], ["Ir", "4c", 0.2837, 0.25, 0.911], ["Si", "4c", 0.1797, 0.25, 0.5844]], "relaxed_in": "r²SCAN", "starting_structure": "a calculated one from the Materials Project"}, "ground_state": {"method": "r²SCAN", "program": "dft", "energy_above_hull_meV_per_atom": 8, "magnetic_order": "antiferromagnetic"}, "notes_on_the_results": {"notes": ["The parameters are for atoms at rest. Velocities are for the γ ray of 73 keV. The splitting has the sign of eQVzz, for the ground level's tabulated quadrupole moment Q of +751 mb (Stone, IAEA, INDC(NDS)-0833, 2021).", "At Ir the calculation gives a contact hyperfine field of size 6.8 T.", "By Löwdin's projections in the DFT code, Ir's d orbitals hold 7.87 electrons, and dxy + dx²−y² − (dxz + dyz)/2 − dz² is +0.01, with z along the axis of Vzz. These counts move charge from anions to cations, so they compare only between sites with like neighbours, and to about 0.03 electron. A positive imbalance makes Vzz more positive, but uneven p orbitals, which aren't counted, often outweigh it.", "The isomer shift is against Ir metal, from the density at the nucleus by a straight line that is fitted to the measured shifts of 7 sites. So few sites make the known error itself unsure, and five of them are complex ions, which we calculated in salts of our own choice.", "The remaining notes are on the crystal's structure and ground state.", "The crystal lies 8 meV per atom above another structure of this formula, one from our own calculations in space group Imm2.", "The ground state's moments on uranium are the spins alone, without the orbital moments that spin–orbit coupling brings. The real moments on uranium, and their order, may be quite different, and in many such metals they vanish."]}, "run_times": {"this_property": ["r²SCAN single point with electric field gradients (24 atoms, 432 k-points, spin-polarised): 12 min on 16 vCPUs (Intel Xeon).", "r²SCAN single point with electric field gradients on a coarser k-mesh as a check (24 atoms, 200 k-points, spin-polarised): 4.1 min on 16 vCPUs (Intel Xeon).", "r²SCAN single point (24 atoms, 192 k-points, spin-polarised): 2.6 min on 16 vCPUs (AMD EPYC).", "Together these used 4.9 vCPU-hours."]}}